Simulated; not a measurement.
{"formula": "NiMnTeS", "space_group": "R3m", "property": "relaxed structure and formation energy", "method": {"name": "r²SCAN+rVV10", "program": "dft", "known_error": "On layered crystals in our tests, it missed measured formation enthalpies by 0.08 eV per atom and volumes by 1.9% on average. Its competing phases and elements may have used one too. Put on one zero, their energies agreed within 0.13 meV per atom in nine of ten, but about one magnetic run in fifty ended in another state."}, "notes": ["A learned potential took the relaxation's first steps, and DFT finished it. No distortion of lower symmetry was looked for, except any that an order of spins or orbitals brings, so the crystal may be unstable against one.", "The values with spin–orbit coupling rest on a further run, with no atom moved and the spins started along c. All the others leave it out.", "The hull is built from a list of measured and predicted phases of these elements, in the same method. Most of those were relaxed by a learned potential and then loosely by DFT, which in a few left the potential's cell as it was.", "In our tests the cohesive energies of 22 transition metals missed by 0.4 eV per atom on average, and a compound carries its elements' errors in proportion.", "The states at the Fermi level are averaged over about 0.1 eV.", "Our list of phases has no other structure of this formula, so none was compared.", "Without a U, r²SCAN+rVV10 can turn an insulating sulfide or selenide with moments into a metal, as r²SCAN did GaV₄S₈ in our tests, though most such metals had no gap in HSE06 either.", "r²SCAN+rVV10 can give a metal moments that are too large, or that the real one lacks, and can choose the wrong order."], "structure": {"cell": {"a": 3.881, "c": 18.917}, "sites": [["Ni", "3a", 0, 0, 0], ["Mn", "3a", 0, 0, 0.4025], ["Te", "3a", 0, 0, 0.6115], ["S", "3a", 0, 0, 0.117]], "relaxed_in": "r²SCAN+rVV10", "before_relaxation": {"source": "a calculated one from the Alexandria database", "space_group": "R3m", "cell": {"a": 3.865, "c": 19.576}, "sites": [["Ni", "3a", 0, 0, 0], ["Mn", "3a", 0, 0, 0.3988], ["Te", "3a", 0, 0, 0.611], ["S", "3a", 0, 0, 0.1128]]}}, "values": {"formation_energy_eV_per_atom": -0.53, "energy_above_hull_meV_per_atom": 126, "cohesive_energy_eV_per_atom": 4.02, "band_gap_eV": 0.0, "states_at_fermi_level_per_eV_per_atom": 0.41, "unenhanced_sommerfeld_coefficient_mJ_per_K2_per_mol_of_atoms": 0.97, "density_g_per_cm3": 5.52, "volume_Å3_per_atom": 20.57, "magnetic_order": "antiferromagnetic", "kind_of_order_is_decided_in_this_method": true, "net_moment_μB_per_formula_unit": 0.0, "formation_energy_with_spin_orbit_eV_per_atom": -0.527, "band_gap_with_spin_orbit_eV": 0.0, "states_at_fermi_level_with_spin_orbit_per_eV_per_atom": 0.42, "dimensions_of_bonding": 2, "is_polar": true, "nearest_neighbours_Å": {"Ni–S": 2.21, "Mn–S": 2.42, "Ni–Te": 2.47}, "neighbours": {"Ni": "1 S at 2.21 Å, 3 Te at 2.47 Å and 3 Mn at 2.60 Å [NiSTe₃ tetrahedron, angles 103 to 115°]", "Mn": "3 S at 2.42 Å and 3 Ni at 2.60 Å", "Te": "3 Ni at 2.47 Å", "S": "1 Ni at 2.21 Å and 3 Mn at 2.42 Å"}, "shortest_distances_of_other_pairs_Å": {"Ni–Ni": 3.88, "Mn–Mn": 3.88}, "lowest_mixture_of_other_formulas": [{"formula": "MnS", "space_group": "F-43m", "share_of_atoms": 0.5, "formation_energy_eV_per_atom": -1.103, "structure_is_from": "the Materials Project"}, {"formula": "NiTe", "space_group": "R3m", "share_of_atoms": 0.5, "formation_energy_eV_per_atom": -0.208, "structure_is_by_analogy": true}], "energy_above_that_mixture_meV_per_atom": 126}, "notes_on_the_results": {"notes": ["Through its 3 Te and 1 S, Ni shares corners with 6 Ni (Ni–Te–Ni 103°) and 3 Mn. Through its 3 S, Mn shares corners with 3 Ni and 6 Mn (Mn–S–Mn 107°).", "The strongest bonds, judged by their lengths, form layers, and the shortest contact between those is Te–S at 3.78 Å.", "The formation energy is relative to ferromagnetic fcc Ni, antiferromagnetic δ-Mn (lower in r²SCAN+rVV10 than its usual form), trigonal Te and orthorhombic S₈.", "The MnS in the mixture lies 13 meV per atom below its usual form, which is in space group Fm-3m (COD 9008675)."]}, "run_times": {"relaxation_and_ground_state": ["The learned potential PET-OMat, first guess at the structure, which DFT may not use (4 atoms): 10 s on 4 vCPUs (AMD EPYC).", "r²SCAN+rVV10 single point (4 atoms, 108 k-points, spin-polarised): 29 s on 4 vCPUs (AMD EPYC).", "r²SCAN+rVV10 single point, 2 runs (spin-polarised, light settings): 15 s (8 atoms, 392 k-points) and 55 s (16 atoms, 256 k-points) on 16 vCPUs (AMD EPYC).", "r²SCAN+rVV10 relaxation, 8 runs (spin-polarised): from 9 s (4 atoms, 500 k-points, 2 steps) to 46 s (4 atoms, 3,136 k-points, 6 steps) on 16 vCPUs, summing to 3.6 min.", "r²SCAN+rVV10 single point, 4 runs (4 atoms, spin-polarised, light settings): from 11 s (500 k-points) to 21 s (1,024 k-points) on 4 vCPUs (AMD EPYC), summing to 68 s.", "r²SCAN+rVV10 single point, 5 runs (8 atoms, spin-polarised, light settings): from 7 s (392 k-points) to 15 s (250 k-points) on 16 vCPUs (AMD EPYC), summing to 64 s.", "r²SCAN+rVV10 single point with band energies (8 atoms, 1,568 k-points, bands at 160 k-points, spin-polarised): 39 s on 16 vCPUs (AMD EPYC).", "r²SCAN+rVV10 single point with density of states (8 atoms, 128 k-points, 1,024-point k-mesh for the density of states, spin-polarised): 13 s on 16 vCPUs (AMD EPYC).", "r²SCAN+rVV10+SOC single point with density of states (8 atoms, 128 k-points, 1,024-point k-mesh for the density of states): 93 s on 16 vCPUs (AMD EPYC).", "Together these used 2.3 vCPU-hours."]}}